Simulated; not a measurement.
{"subject": "A step of wet etching: the Si–O bond of Si(CH=CH₂)(CH₃)₂–OSiH₃, attacked in water by HF, with 3 further water molecules", "context": "The cluster is a free molecule that stands for one site of a silylated oxide or low-k film, with no lattice to hold it. The etchant is met in dilute HF. Clusters and etchants are crossed systematically, so this needn't be a workable etch, and one step's rate isn't a film's etch rate.", "cluster_smiles": "C=C[Si:1](C)(C)[O:2][SiH3]", "etchant_smiles": "[FH:3]", "numbered_atoms": "1 is the centre, 2 leaves it, and 3 or an atom like it attacks. Protons on N, O, S and halogens are free to move, so the names are of the starting forms.", "total_charge": 0, "method": {"search": "A learned potential (OrbMol-v2), with a correction for the solvent that we fitted to DFT, searched at random for the complexes, intermediates and saddles, with protons passing directly or by way of the other molecules. It kept only paths on which the named etchant breaks the named bond, though a water may bind the centre too, and which leave the cluster's other bonds whole. So an attack by another of the molecules, on another bond or on a capping group may be faster. Most of that search ran on a quicker network that we taught to copy the potential, which then refined the lowest. All structures are closed shells, so no path by way of radicals, or of the solid's own electrons and holes, was searched.", "structures_and_vibrations": "B3LYP-D4 in PySCF, in a C-PCM continuum of water with SMD's radii (but at least 2 Å for metals), then converged the lowest candidates, followed each saddle downhill to both its ends by relaxations in short steps, and gave the vibrations, by differences of its forces. Its basis is def2-SVP on H to F, and def2-TZVP on heavier atoms without the main groups' f functions, with diffuse functions on N, chalcogens and halogens. Every structure, vibration and energy here is from DFT or beyond. ", "energies": "Final energies are single points by PySCF, in the def2-TZVPD basis with density fitting, in SMD's continuum of water at 25 °C, with SMD18's radii for Br and I and at least 2 Å for each metal. Elements past Kr have def2's scalar-relativistic core potentials, and there is no other relativity, no spin–orbit coupling and no counterpoise correction. The second continuum is C-PCM, with 1.2 times the van der Waals radii (1.32 Å for H, and at least 2.4 Å for metals) and no surface tensions. The values in a vacuum are on the same structures. There most ions with two or more negative charges don't bind their last electrons, which only the basis holds in. CCSD(T) is a composite estimate of its basis limit in a vacuum, with ωB97M-V's solvation energy added: Hartree–Fock in quadruple zeta, MP2's correlation extrapolated from triple and quadruple zeta (both by PySCF), and Psi4's DLPNO-CCSD(T) less its local MP2 in triple zeta, with its normal cut-offs, but for a tight one on pairs and looser ones on triples. The bases are jun-cc-pV(n+d)Z for H, B to F and Al to Cl, cc-pwCVnZ for the d block, and aug-cc-pwCVnZ less its highest diffuse shell for the heavier p block, with core potentials from Cu on. The d block's outer cores and the heavier p block's d shells are correlated, and other cores are frozen. On 14 small reactions of ours, the local approximation was 0.014 eV (0.6% of their mean size) from canonical CCSD(T) on average, and at most 0.04 eV (3%), and bound every complex a little too weakly.", "charges_and_bond_orders": "Charges, Wiberg's bond orders (both in intrinsic atomic orbitals) and frontier levels are ωB97M-V's in SMD. Atoms are numbered by their lines in that point's own structure, and angles are in degrees.", "free_energies": "A free energy adds to each method's energy the zero-point and thermal terms of a rigid rotor and harmonic oscillator, with Grimme's free-rotor entropy for soft modes, at 1 mol/L. Each state is the lowest arrangement that was found for it, with no symmetry number or entropy of conformers, so values are for one bond. Changes of conformer and of hydrogen bonds, the moves of protons away from an intermediate's centre or within the reactants' and products' complexes, and a metal's uptake of water are all taken to be fast.", "barriers_and_rates": "The barrier is the largest rise in free energy along the path, from the separate reactants, their complex, or any intermediate that is reached before that rise's top. B3LYP-D4, with estimated thermal terms, judges which minima off the path are so reached. But where such a minimum seemed deep enough to raise the barrier, and its way in lay within about 30 kJ/mol of that top, ωB97M-V at 25 °C settles it for all methods. Every method's barrier is along the path that is lowest by ωB97M-V, which needn't be its own lowest. Rates are Eyring's, with no tunnelling or recrossing. The continuum is that of pure water at 25 °C at every temperature, which is a rough stand-in for a hot or concentrated bath, and its own entropy is counted in the energy. Bringing molecules together costs a gas's entropy here, so a barrier from the separate reactants probably grows too fast with temperature, by roughly 15 kJ/mol in 100 K, and these rates give no reliable activation energy."}, "known_errors": "These calculations missed their check against measurements, in every method. On 31 measured rates of molecules in water, ωB97M-V's barriers are 13 kJ/mol (17%) off on average, which is over a hundredfold in rate. It orders 49 of 53 clearly different pairs of molecules' rates rightly, but its differences are about as far off as the measured ones are large. Against 19 etch rates of Si, Ge and their compounds, each taken as one site's barrier, it's 27 kJ/mol (30%) off, and orders only 16 of 21 clear pairs rightly, so it doesn't predict selectivities. Its 22 activation energies are 30 kJ/mol (51%) too low on average. No molecule tested an oxidation, fluoride's attack on Si, or any bond of Si or Ge but Si–O, and nothing tested HfO₂, ZrO₂, a low-k film or any III–V compound but AlN. For Si–O bonds, ωB97M-V's barriers are 13 kJ/mol (19%) too high on average for four methylsiloxanes with H₃O⁺ and OH⁻, but 30 (30%) too low against six etch rates of silica. In our own tests, three new searches in place of the one, with an earlier and less thorough way of following them up, moved 102 barriers by 4 kJ/mol (6%) on average, 13 of them by over 10, and by at most 26. Converging and vibrating the structures again in a triple-zeta basis on every atom moved 21 smaller cases' barriers by 1.2 kJ/mol (1.4%) on average, and by at most 4. The forces leave out the grid's response. Adding it, on a finer grid, moved 34 structures' free energies by 0.3 kJ/mol on average (0.4% of a typical barrier), and by at most 3.", "separate_reactants": {"about": "The zero of every level is the cluster alone at 1 mol/L, and the etchant together with its waters at 1 mol/L, each in the continuum.", "cluster": {"centre": "Si3", "centre's_charge": 1.57, "centre's_neighbours": [{"atoms": "Si3–O6", "group": "O(Si), which leaves", "length_ang": 1.665, "bond_order": 0.71, "charge": -1.01, "hydrogen_bonds_accepted": 0}, {"atoms": "Si3–C2", "group": "CH(C)", "length_ang": 1.863, "bond_order": 0.8, "charge": -0.58, "angle_from_the_leaving_atom": 108}, {"atoms": "Si3–C4", "group": "CH₃", "length_ang": 1.864, "bond_order": 0.83, "charge": -0.91, "angle_from_the_leaving_atom": 109}, {"atoms": "Si3–C5", "group": "CH₃", "length_ang": 1.861, "bond_order": 0.84, "charge": -0.91, "angle_from_the_leaving_atom": 108}], "highest_filled_eV": -9.855, "lowest_empty_eV": 1.034, "imaginary_modes_counted_as_real_per_cm": ["19i"]}, "etchant_with_its_waters": {"molecules": "HF + 3 H₂O", "highest_filled_eV": -11.694}}, "mechanism": "associative: the centre takes a new group, and the bond breaks afterwards", "lowest_path_found": [{"point": "the reactants' complex", "molecules": "Si₂C₄H₁₂O + HF + 3 H₂O", "free_energy_at_25_C_kJ_per_mol": {"ωB97M-V": 26.1, "PBE0-D3(BJ)": 23.1, "r²SCAN-D4": 22.9, "LC-ωPBE-D3(BJ)": 25.1, "ωB97M-V in C-PCM": 32.3}, "energy_without_thermal_terms_by_ωB97M-V_kJ_per_mol": -27.4, "centre": "Si3", "centre's_charge": 1.55, "centre's_neighbours": [{"atoms": "Si3–O6", "group": "O(Si), which leaves", "length_ang": 1.682, "bond_order": 0.69, "charge": -0.99, "hydrogen_bonds_accepted": 1}, {"atoms": "Si3–C2", "group": "CH(C)", "length_ang": 1.861, "bond_order": 0.81, "charge": -0.58, "angle_from_the_leaving_atom": 107}, {"atoms": "Si3–C4", "group": "CH₃", "length_ang": 1.859, "bond_order": 0.85, "charge": -0.9, "angle_from_the_leaving_atom": 107}, {"atoms": "Si3–C5", "group": "CH₃", "length_ang": 1.862, "bond_order": 0.85, "charge": -0.91, "angle_from_the_leaving_atom": 109}]}, {"point": "saddle 1", "what": "Between the two ends of its descents, Si3–F8 forms, H24 moves from F8 to O9 and H26 moves from O9 to O11.", "unstable_mode_per_cm": "302i", "that_mode_mostly_changes": ["O9–H26", "O11–H26"], "free_energy_at_25_C_kJ_per_mol": {"ωB97M-V": 98.5, "PBE0-D3(BJ)": 103.8, "r²SCAN-D4": 93.6, "LC-ωPBE-D3(BJ)": 101.5, "ωB97M-V in C-PCM": 113.5}, "energy_without_thermal_terms_by_ωB97M-V_kJ_per_mol": 39.0, "centre": "Si3", "centre's_charge": 1.51, "centre's_neighbours": [{"atoms": "Si3–O6", "group": "O(Si), which leaves", "length_ang": 1.807, "bond_order": 0.51, "charge": -1.02, "hydrogen_bonds_accepted": 1}, {"atoms": "Si3–C2", "group": "CH(C)", "length_ang": 1.876, "bond_order": 0.81, "charge": -0.54, "angle_from_the_leaving_atom": 99}, {"atoms": "Si3–C4", "group": "CH₃", "length_ang": 1.888, "bond_order": 0.84, "charge": -0.87, "angle_from_the_leaving_atom": 91}, {"atoms": "Si3–C5", "group": "CH₃", "length_ang": 1.889, "bond_order": 0.83, "charge": -0.87, "angle_from_the_leaving_atom": 94}, {"atoms": "Si3–F8", "group": "F", "length_ang": 2.039, "bond_order": 0.27, "charge": -0.67, "hydrogen_bonds_accepted": 1, "angle_from_the_leaving_atom": 174}], "other_changing_bonds": [{"atoms": "F8–H24", "length_ang": 1.492, "bond_order": 0.17}, {"atoms": "O9–H24", "length_ang": 1.022, "bond_order": 0.67}, {"atoms": "O9–H26", "length_ang": 1.296, "bond_order": 0.35}, {"atoms": "O11–H26", "length_ang": 1.141, "bond_order": 0.49}]}, {"point": "intermediate 1", "what": "an adduct", "molecules": "Si₂C₄H₁₂OF⁻ + H₃O⁺ + 2 H₂O", "free_energy_at_25_C_kJ_per_mol": {"ωB97M-V": 95.5, "PBE0-D3(BJ)": 101.4, "r²SCAN-D4": 91.4, "LC-ωPBE-D3(BJ)": 99.4, "ωB97M-V in C-PCM": 108.9}, "energy_without_thermal_terms_by_ωB97M-V_kJ_per_mol": 34.5, "centre": "Si3", "centre's_charge": 1.51, "centre's_neighbours": [{"atoms": "Si3–O6", "group": "O(Si), which leaves", "length_ang": 1.827, "bond_order": 0.47, "charge": -1.01, "hydrogen_bonds_accepted": 1}, {"atoms": "Si3–C2", "group": "CH(C)", "length_ang": 1.898, "bond_order": 0.81, "charge": -0.54, "angle_from_the_leaving_atom": 92}, {"atoms": "Si3–C4", "group": "CH₃", "length_ang": 1.883, "bond_order": 0.83, "charge": -0.88, "angle_from_the_leaving_atom": 96}, {"atoms": "Si3–C5", "group": "CH₃", "length_ang": 1.892, "bond_order": 0.82, "charge": -0.88, "angle_from_the_leaving_atom": 91}, {"atoms": "Si3–F8", "group": "F", "length_ang": 1.947, "bond_order": 0.32, "charge": -0.67, "hydrogen_bonds_accepted": 1, "angle_from_the_leaving_atom": 172}], "imaginary_modes_counted_as_real_per_cm": ["7i"]}, {"point": "saddle 2", "what": "Between the two ends of its descents, Si3–O6 breaks, H25 moves from O9 to O10 and H27 moves from O10 to O6.", "unstable_mode_per_cm": "487i", "that_mode_mostly_changes": ["O10–H25", "O9–H25"], "free_energy_at_25_C_kJ_per_mol": {"ωB97M-V": 93.5, "PBE0-D3(BJ)": 98.2, "r²SCAN-D4": 87.7, "LC-ωPBE-D3(BJ)": 96.4, "ωB97M-V in C-PCM": 105.5}, "energy_without_thermal_terms_by_ωB97M-V_kJ_per_mol": 35.1, "note": "By ωB97M-V, with the thermal terms, it lies under a neighbouring minimum, and so is no barrier from that side.", "centre": "Si3", "centre's_charge": 1.51, "centre's_neighbours": [{"atoms": "Si3–O6", "group": "O(Si), which leaves", "length_ang": 1.862, "bond_order": 0.44, "charge": -1.0, "hydrogen_bonds_accepted": 1}, {"atoms": "Si3–C2", "group": "CH(C)", "length_ang": 1.899, "bond_order": 0.8, "charge": -0.54, "angle_from_the_leaving_atom": 91}, {"atoms": "Si3–C4", "group": "CH₃", "length_ang": 1.883, "bond_order": 0.83, "charge": -0.88, "angle_from_the_leaving_atom": 95}, {"atoms": "Si3–C5", "group": "CH₃", "length_ang": 1.893, "bond_order": 0.82, "charge": -0.88, "angle_from_the_leaving_atom": 89}, {"atoms": "Si3–F8", "group": "F", "length_ang": 1.892, "bond_order": 0.35, "charge": -0.67, "hydrogen_bonds_accepted": 1, "angle_from_the_leaving_atom": 173}], "other_changing_bonds": [{"atoms": "O6–H27", "length_ang": 1.566, "bond_order": 0.16}, {"atoms": "O9–H25", "length_ang": 1.173, "bond_order": 0.46}, {"atoms": "O10–H25", "length_ang": 1.253, "bond_order": 0.38}, {"atoms": "O10–H27", "length_ang": 1.023, "bond_order": 0.67}]}, {"point": "the products' complex", "molecules": "SiC₄H₉F + SiH₄O + 3 H₂O", "free_energy_at_25_C_kJ_per_mol": {"ωB97M-V": 15.6, "PBE0-D3(BJ)": 17.0, "r²SCAN-D4": 16.2, "LC-ωPBE-D3(BJ)": 20.7, "ωB97M-V in C-PCM": 23.2}, "energy_without_thermal_terms_by_ωB97M-V_kJ_per_mol": -37.1, "centre": "Si3", "centre's_charge": 1.62, "centre's_neighbours": [{"atoms": "Si3–O6", "group": "OH(Si), which leaves", "length_ang": 4.762, "bond_order": 0, "charge": -0.91, "hydrogen_bonds_accepted": 1}, {"atoms": "Si3–C2", "group": "CH(C)", "length_ang": 1.856, "bond_order": 0.82, "charge": -0.58}, {"atoms": "Si3–C4", "group": "CH₃", "length_ang": 1.854, "bond_order": 0.85, "charge": -0.91}, {"atoms": "Si3–C5", "group": "CH₃", "length_ang": 1.852, "bond_order": 0.85, "charge": -0.92}, {"atoms": "Si3–F8", "group": "F", "length_ang": 1.662, "bond_order": 0.58, "charge": -0.58, "hydrogen_bonds_accepted": 1}], "imaginary_modes_counted_as_real_per_cm": ["28i"]}], "barrier": {"at_25_C_kJ_per_mol": {"ωB97M-V": 98.5, "PBE0-D3(BJ)": 103.8, "r²SCAN-D4": 93.6, "LC-ωPBE-D3(BJ)": 101.5, "ωB97M-V in C-PCM": 113.5}, "range_over_the_methods_kJ_per_mol": 19.9, "that_range_as_percent_of_ωB97M-V's_barrier": 20, "by_ωB97M-V_it_runs": "from the separate reactants to saddle 1", "its_parts_by_ωB97M-V_kJ_per_mol": {"energy_in_a_vacuum": 77.9, "the_continuum": -39.0, "zero_point_energy": 4.8, "thermal_enthalpy": -2.3, "minus_T_times_entropy": 57.1}, "the_same_rise_by_the_structures'_B3LYP-D4_kJ_per_mol": 112.0}, "rates": [{"celsius": 25, "barrier_by_ωB97M-V_kJ_per_mol": 98.5, "log10_of_the_rate_per_second_with_1_mol_per_L_of_etchant": {"ωB97M-V": -4.5, "PBE0-D3(BJ)": -5.4, "r²SCAN-D4": -3.6, "LC-ωPBE-D3(BJ)": -5.0, "ωB97M-V in C-PCM": -7.1}, "log10_of_the_dilute_rate_constant_from_the_separate_reactants_by_ωB97M-V_L_per_mol_s": -4.5}, {"celsius": 80, "barrier_by_ωB97M-V_kJ_per_mol": 109.3, "log10_of_the_rate_per_second_with_1_mol_per_L_of_etchant": {"ωB97M-V": -3.3, "PBE0-D3(BJ)": -4.1, "r²SCAN-D4": -2.6, "LC-ωPBE-D3(BJ)": -3.7, "ωB97M-V in C-PCM": -5.5}}], "net_reaction": {"about": "That bond's reaction with the neutral reagent, between separate molecules in the continuum with no explicit water, each at 1 mol/L but for water, which is pure. Against eight measured equilibria, ωB97M-V's net reactions are 28 kJ/mol (109%) too favourable for the four in which HF replaces a borate's OH, and 6 (47%) off on average for the rest. Against the NBS tables (Wagman et al., J. Phys. Chem. Ref. Data 11, Suppl. 2, 1982), ωB97M-V in SMD hydrates a lone HF 14 kJ/mol (43%) too weakly, and a water 4 kJ/mol (16%) too strongly, which by itself makes the side with HF too high.", "smiles": "C=C[Si](C)(C)O[SiH3] + F >> C=C[Si](C)(C)F + O[SiH3]", "free_energy_at_25_C_kJ_per_mol": {"ωB97M-V": -35.5, "PBE0-D3(BJ)": -32.3, "r²SCAN-D4": -36.8, "LC-ωPBE-D3(BJ)": -31.6, "CCSD(T)": -32.7, "ωB97M-V in C-PCM": -31.7}, "energy_without_thermal_terms_by_ωB97M-V_kJ_per_mol": -29.9}, "other_saddles_or_held_points": {"about": "These are the structures' own B3LYP-D4 energies, with no thermal terms, above the reactants' complex. None is on the paths above.", "list": [{"between": ["the reactants' complex", "an adduct"], "is_a_saddle": true, "energy_kJ_per_mol": 118.7, "changing_bonds_ang": ["Si–F 1.86", "O–H 1.17", "O–H 1.26", "O–H 1.59"]}]}, "starts_in_the_search": 9333, "series": ["Si(CH₃)₂R–OSiH₃, in which what changes is the group R on the centre", "Si(CH=CH₂)(CH₃)₂–OSiH₃ with each etchant"], "structures_ang": {"the separate cluster": ["C 1.241 -2.207 -0.353", "C 0.340 -1.697 0.502", "Si -0.519 -0.058 0.290", "C -0.169 1.046 1.750", "C -2.348 -0.296 0.045", "O 0.083 0.654 -1.090", "Si 1.341 1.527 -1.674", "H 1.537 -1.676 -1.266", "H 1.724 -3.177 -0.188", "H 0.091 -2.290 1.395", "H -0.682 2.016 1.641", "H -0.524 0.575 2.683", "H 0.912 1.236 1.856", "H -2.858 0.675 -0.070", "H -2.552 -0.905 -0.850", "H -2.788 -0.811 0.916", "H 1.604 1.104 -3.071", "H 1.006 2.973 -1.659", "H 2.562 1.310 -0.857"], "the reactants' complex": ["C -0.157 1.771 -0.937", "C 0.155 1.840 0.367", "Si 1.004 0.490 1.327", "C -0.096 -0.164 2.675", "C 2.640 1.078 1.993", "O 1.276 -0.773 0.250", "Si 2.525 -1.300 -0.699", "F -1.245 -1.833 -2.867", "O -2.998 0.313 -2.772", "O -2.933 0.039 -0.025", "O -1.153 -1.941 -0.475", "H -0.655 2.592 -1.466", "H 0.068 0.882 -1.537", "H -0.105 2.762 0.908", "H -0.353 0.645 3.379", "H 0.410 -0.963 3.240", "H -1.034 -0.568 2.263", "H 3.150 0.277 2.553", "H 2.482 1.927 2.679", "H 3.308 1.419 1.184", "H 3.069 -0.181 -1.505", "H 1.984 -2.350 -1.591", "H 3.606 -1.862 0.147", "H -1.175 -1.901 -1.830", "H -2.412 -0.451 -2.957", "H -3.836 0.100 -3.210", "H -2.371 0.769 0.282", "H -3.052 0.214 -0.991", "H -1.819 -1.248 -0.206", "H -0.285 -1.585 -0.179"], "saddle 1": ["C 1.747 -1.635 -2.553", "C 0.668 -0.862 -2.352", "Si 0.028 -0.322 -0.674", "C 0.024 -1.652 0.665", "C -0.899 1.324 -0.703", "O 1.543 0.391 0.005", "Si 2.840 1.152 -0.624", "F -1.774 -1.095 -1.235", "O -3.177 -0.668 0.807", "O 0.433 1.292 2.346", "O -1.989 0.399 2.645", "H 2.359 -2.000 -1.719", "H 2.073 -1.946 -3.553", "H 0.100 -0.544 -3.239", "H -0.818 -2.354 0.605", "H 0.048 -1.217 1.675", "H 0.960 -2.225 0.550", "H -1.560 1.383 -1.581", "H -1.530 1.451 0.189", "H -0.199 2.173 -0.733", "H 2.500 1.943 -1.838", "H 3.926 0.206 -0.992", "H 3.381 2.089 0.399", "H -2.636 -0.850 -0.041", "H -3.907 -0.084 0.545", "H -2.503 -0.094 1.753", "H -1.926 -0.254 3.363", "H 0.910 1.003 1.524", "H 0.417 2.260 2.305", "H -1.039 0.735 2.464"], "intermediate 1": ["C 0.602 -1.674 -1.764", "C -0.143 -1.510 -0.658", "Si -0.985 0.095 -0.093", "C -2.534 0.600 -1.037", "C -0.591 1.075 1.478", "O 0.180 1.114 -1.063", "Si 0.134 2.247 -2.225", "F -2.018 -1.093 1.053", "O 2.139 -1.422 1.810", "O 2.466 0.438 0.149", "O -0.165 -2.012 2.623", "H 0.860 -0.836 -2.419", "H 0.984 -2.657 -2.064", "H -0.348 -2.419 -0.080", "H -2.407 0.411 -2.116", "H -3.431 0.062 -0.700", "H -2.719 1.681 -0.913", "H -1.367 0.965 2.248", "H 0.365 0.753 1.919", "H -0.487 2.143 1.229", "H -0.416 1.723 -3.507", "H 1.518 2.728 -2.486", "H -0.694 3.424 -1.838", "H -0.302 -1.630 3.505", "H 2.218 -0.632 1.113", "H 2.488 -2.226 1.387", "H 1.642 0.728 -0.341", "H 2.787 1.228 0.610", "H 1.148 -1.625 2.119", "H -0.924 -1.678 2.061"], "saddle 2": ["C 0.554 -1.718 -1.750", "C -0.166 -1.544 -0.631", "Si -1.018 0.055 -0.065", "C -2.510 0.606 -1.074", "C -0.616 1.061 1.488", "O 0.213 1.074 -1.021", "Si 0.174 2.239 -2.155", "F -2.074 -1.080 1.020", "O 2.178 -1.351 1.756", "O 2.442 0.412 0.114", "O -0.185 -2.006 2.648", "H 0.793 -0.886 -2.421", "H 0.935 -2.703 -2.049", "H -0.354 -2.448 -0.037", "H -2.341 0.426 -2.148", "H -3.431 0.081 -0.782", "H -2.682 1.688 -0.947", "H -1.334 0.896 2.304", "H 0.389 0.823 1.870", "H -0.613 2.133 1.232", "H -0.354 1.746 -3.457", "H 1.559 2.733 -2.382", "H -0.665 3.400 -1.746", "H -0.322 -1.619 3.526", "H 2.259 -0.494 0.959", "H 2.532 -2.169 1.368", "H 1.581 0.695 -0.359", "H 2.777 1.201 0.570", "H 1.230 -1.560 2.069", "H -0.949 -1.690 2.099"], "the products' complex": ["C 0.065 2.282 -0.952", "C 0.343 0.999 -0.667", "Si 1.975 0.410 -0.007", "C 2.709 -0.936 -1.048", "C 3.147 1.797 0.360", "O -2.118 -2.010 0.265", "Si -1.245 -3.030 -0.701", "F 1.629 -0.306 1.453", "O -1.047 -0.706 2.297", "O -3.409 0.297 -0.545", "O -2.312 1.640 1.596", "H 0.794 3.085 -0.788", "H -0.903 2.589 -1.364", "H -0.437 0.250 -0.860", "H 3.621 -1.342 -0.579", "H 1.992 -1.759 -1.193", "H 2.981 -0.540 -2.040", "H 3.439 2.307 -0.573", "H 2.693 2.542 1.032", "H 4.061 1.408 0.836", "H -2.211 -3.941 -1.360", "H -0.501 -2.279 -1.744", "H -0.276 -3.812 0.107", "H -1.460 0.177 2.125", "H -1.669 -1.559 1.044", "H -0.100 -0.578 2.108", "H -3.024 -0.586 -0.330", "H -4.369 0.173 -0.499", "H -1.610 2.192 1.217", "H -2.757 1.237 0.809"]}, "run_times": ["search by a learned potential (OrbMol-v2) plus a model of solvation (30 atoms): 526 s on 32 vCPUs (AMD EPYC).", "convergence of saddles, with the descents to their ends, by B3LYP-D4 in C-PCM water, in PySCF, 5 runs (30 atoms): 648 to 1,302 s each on 8 vCPUs (AMD EPYC, Intel Xeon).", "relaxation of the lowest candidates by B3LYP-D4 in C-PCM water, in PySCF, 4 runs (30 atoms): 79 to 614 s each on 8 vCPUs (AMD EPYC, Intel Xeon).", "vibrations by B3LYP-D4 in C-PCM water, in PySCF, 6 runs (19 to 30 atoms): 203 to 1,379 s each on 16 vCPUs (AMD EPYC, Intel Xeon).", "def2-TZVPD single points in PySCF, in four functionals in SMD water, and in ωB97M-V also in C-PCM and a vacuum, 11 runs (2 to 30 atoms): 11 to 1,412 s each on 4 vCPUs (AMD EPYC, Intel Xeon).", "search by a learned potential (OrbMol-v2) plus a model of solvation, 3 runs (11 to 19 atoms): 26 to 238 s each on 16 vCPUs (AMD EPYC, Intel Xeon).", "relaxation of the lowest candidates by B3LYP-D4 in C-PCM water, in PySCF, 5 runs (2 to 19 atoms): 12 to 236 s each on 4 vCPUs (AMD EPYC).", "vibrations by B3LYP-D4 in C-PCM water, in PySCF, 4 runs (2 to 15 atoms): 7 to 281 s each on 4 vCPUs (AMD EPYC, Intel Xeon).", "search by a learned potential (OrbMol-v2) plus a model of solvation, 2 runs (2 to 6 atoms): 11 to 18 s each on 4 vCPUs (AMD EPYC)."]}